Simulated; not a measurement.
{"formula": "Sr6IrAu2", "space_group": "Pnnm", "property": "Mössbauer parameters", "of": {"nucleus": "193Ir"}, "method": {"name": "r²SCAN", "program": "dft", "known_error": "These runs use's own PAW data, which differ from the ground state's."}, "notes": ["Spin–orbit coupling is left out, which can move the gradients at and beside Ir and Au. In our tests it moved some heavy elements' by next to nothing, and Bi's in Bi₂Se₃ by over half."], "structure": {"cell": {"a": 7.224, "b": 7.681, "c": 13.06}, "sites": [["Sr", "4g", 0.2256, 0.3176, 0], ["Sr", "8h", 0.2337, 0.8423, 0.1587], ["Ir", "2a", 0, 0, 0], ["Au", "4f", 0, 0.5, 0.1765]], "relaxed_in": "r²SCAN", "starting_structure": "a calculated one from the Alexandria database"}, "values": {"sites": {"Ir": {"isomer_shift_mm_per_s": 2.9, "quadrupole_splitting_mm_per_s": 0.2, "Vzz_1e21_V_per_m2": 1.27, "asymmetry": 0.46, "Vzz_axis": "at 32° to its shortest bond (to Sr)"}}}, "ground_state": {"method": "r²SCAN", "program": "dft", "energy_above_hull_meV_per_atom": 36, "magnetic_order": "none"}, "notes_on_the_results": {"notes": ["The parameters are for atoms at rest. Velocities are for the γ ray of 73 keV. The splitting has the sign of eQVzz, for the ground level's tabulated quadrupole moment Q of +751 mb (Stone, IAEA, INDC(NDS)-0833, 2021).", "At Ir, a coarser mesh of k-points changes the quadrupole splitting by 0.02 mm/s.", "By Löwdin's projections in the DFT code, Ir's d orbitals hold 8.41 electrons, and dxy + dx²−y² − (dxz + dyz)/2 − dz² is 0.00, with z along the axis of Vzz. These counts move charge from anions to cations, so they compare only between sites with like neighbours, and to about 0.03 electron. A positive imbalance makes Vzz more positive, but uneven p orbitals, which aren't counted, often outweigh it.", "The isomer shift is against Ir metal, from the density at the nucleus by a straight line that is fitted to the measured shifts of 7 sites. So few sites make the known error itself unsure, and five of them are complex ions, which we calculated in salts of our own choice."]}, "run_times": {"this_property": ["r²SCAN single point with electric field gradients (18 atoms, 280 k-points): 1.8 min on 4 vCPUs (Intel Xeon).", "r²SCAN single point with electric field gradients on a coarser k-mesh as a check (18 atoms, 120 k-points): 63 s on 4 vCPUs (Intel Xeon).", "r²SCAN single point (18 atoms, 120 k-points): 42 s on 16 vCPUs (Intel Xeon).", "Together these used 23 vCPU-minutes."]}}